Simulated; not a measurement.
{"material": "amorphous SiO₂/largely crystalline HfO₂ with an oxide layer of 75% Mg and 25% Pr", "family": "dipole layers between amorphous silica and largely crystalline hafnia", "design": {"dopant": "Mg", "codopant": "Pr", "share": 25}, "added_cations_1e14_per_cm2": {"Mg": 5.44, "Pr": 1.81}, "method": "Learned potentials made this structure. NEP89 quenched the two films, and PET-MAD relaxed them, and then, with every mass set to 25 u, melted the middle of the stack at 5000 K, held it at 3200 K for 4.5 ps, cooled it to 1400 K in 9 ps and then to 100 K, and relaxed it. r²SCAN in our DFT code at 500 eV (PAW, Γ point, dipole correction) then relaxed it for up to 12 steps, towards 0.12 eV/Å. Atoms tagged 0 stayed where the potentials put them, and those tagged 2 moved as one body. The undoped stacks' and crystalline oxides' values were calculated beforehand in our DFT code, with the same PAW files. A threshold shift is the vacuum step of a blank, which is the same stack with a layer of HfO₂, less this stack's. The learned potential is poor for open 4f shells, so it melted La in place of Pr, and only the DFT relaxation tells the two apart. There Pr is trivalent, with its 4f electrons held in the core, so their levels are left out of the gap.", "check_against_measurements": "This method missed its check: for six elements, differences between mean shifts were 0.32 V off, where 0.25 was allowed and predicting no change gives 0.44. That supports a large change's direction, and not its size. The other quantities are unchecked. No measured shift was compared for Pr.", "limits": "There is no silicon channel, gate metal or fixed charge, and the layer was put at the interface by hand. The potentials have no explicit long-range electrostatics. PET-MAD's energies favour large dipoles more than r²SCAN's do, so it probably exaggerates differences between layers. The slab's free faces can set its gap. The melt's height is fixed by an assumed volume for each oxide, which the added thickness mostly repeats.", "note": "This is one small glass. Its step scatters from glass to glass by 0.6 to 1.2 V, depending on the layer, so only the mean of many is a prediction. A state's shares are as our DFT code divides it among the atoms, and another division would give other shares.", "caution": "Some of these results are doubtful; see the notes after them.", "zero_of_the_shifts": "The blank only adds HfO₂ to HfO₂, which should shift nothing, yet its vacuum step lies 0.26 ± 0.05 V from that of the stack with no layer, for an unknown cause. So the zero of these shifts is unsure by about that much, and those from the blank were mostly more negative than the measured ones.", "threshold_shift_of_all_cells_V": {"mean": -0.412, "standard_error": 0.072, "cells": 128, "mean_from_the_stack_with_no_layer": -0.147}, "r2SCAN": {"vacuum_step_hafnia_less_silica_eV": -2.887, "slab_gap_eV": 2.544, "highest_filled_state_shares": {"O": 0.94, "Si": 0.04, "Hf": 0.0, "Pr": 0.0, "Mg": 0.02}, "lowest_empty_state_shares": {"O": 0.45, "Si": 0.01, "Hf": 0.31, "Pr": 0.23, "Mg": 0.0}, "threshold_shift_V": 1.11, "largest_force_left_eV_per_angstrom": 0.104, "dopants": {"Mg": {"effective_coordination_number": 3.4, "oxygen_bond_angstrom": 1.963, "share_of_its_oxygens_on_Si": 0.78, "share_of_its_oxygens_on_Hf": 0.33}, "Pr": {"effective_coordination_number": 5.86, "oxygen_bond_angstrom": 2.446, "share_of_its_oxygens_on_Si": 0.62, "share_of_its_oxygens_on_Hf": 0.62}}, "Si_O_Si_bridges": 37, "oxygens_on_one_Si": 22, "O_O_bonds": 0}, "structure_from_the_learned_potentials": {"cell_angstrom": [10.5, 10.5, 29.0], "elements": "O O Si O Si Si Si O O O O Si O O O O O O O Si O Si O Si O Si Si O O Si O Si O O O O O Si O O Si O Si Si O O Si O O O O Si Si O O O Si O Si O O O O O O O O Si O Si Si O O O O O Hf O O Hf Hf Hf O O Hf O O O O O Hf O O Hf Hf Hf Hf O O O O O Hf O Hf O O O Hf O O O O O O O Hf Hf Hf Hf Hf O Hf Hf O O O O O O Hf O O Hf O O O Hf O O Hf O O O Pr O Mg Mg Mg O Mg Mg Pr O O O O O O Mg O", "tags": "10101110010010010110101010010010010000111011101000000100111001110110001011212111111121122221121212111121122121122222111111212111111121111221111111111111111111111", "positions_angstrom": [[3.423, 1.315, 10.214], [4.858, 1.587, 7.838], [4.86, 6.656, 9.756], [4.294, 5.002, 6.916], [1.854, 1.013, 14.279], [3.363, 1.877, 11.734], [5.767, 0.806, 12.774], [9.667, 4.363, 6.321], [8.791, 8.791, 8.464], [8.265, 7.242, 11.77], [9.619, 6.216, 7.984], [8.195, 3.984, 6.942], [4.136, 5.608, 10.662], [8.882, 0.385, 5.37], [7.023, 5.058, 6.586], [1.055, 10.44, 10.506], [2.601, 3.229, 6.105], [2.971, 8.41, 11.826], [0.049, 2.494, 10.978], [2.325, 1.642, 6.206], [3.07, 1.134, 15.591], [7.65, 1.052, 6.215], [4.999, 6.253, 15.594], [9.894, 7.629, 8.721], [4.97, 2.026, 12.076], [5.708, 5.776, 7.173], [1.197, 8.036, 6.445], [0.338, 6.986, 12.827], [0.794, 8.129, 8.042], [0.125, 5.529, 6.89], [5.447, 7.835, 10.759], [8.999, 10.402, 8.47], [2.305, 1.253, 7.809], [10.382, 4.715, 15.204], [0.942, 1.291, 5.463], [7.701, 0.554, 7.767], [5.988, 5.991, 8.761], [3.509, 1.893, 8.716], [9.889, 0.452, 12.447], [5.172, 9.9, 12.298], [3.99, 6.669, 14.362], [0.524, 9.231, 5.592], [4.546, 8.442, 11.984], [4.643, 0.63, 15.654], [1.063, 2.395, 14.439], [8.339, 3.732, 8.538], [3.239, 4.417, 17.316], [3.242, 3.494, 8.725], [4.696, 9.592, 7.282], [5.389, 7.23, 6.512], [7.774, 2.646, 6.163], [4.857, 0.524, 6.58], [4.173, 8.086, 7.189], [5.944, 4.808, 13.285], [3.883, 7.493, 8.683], [3.593, 0.827, 5.597], [10.365, 0.885, 10.93], [2.936, 7.758, 15.031], [9.747, 6.745, 11.638], [1.544, 5.079, 7.55], [6.196, 0.616, 5.682], [8.164, 0.535, 17.081], [3.152, 5.504, 13.656], [9.889, 5.152, 11.3], [0.556, 6.672, 5.824], [9.092, 0.542, 9.932], [2.796, 3.347, 11.945], [10.387, 0.167, 5.95], [2.803, 8.039, 6.329], [2.924, 4.26, 7.32], [8.675, 0.802, 13.43], [10.269, 0.291, 7.56], [1.952, 3.468, 17.155], [8.608, 0.895, 20.738], [6.076, 4.45, 21.807], [9.696, 3.119, 18.138], [1.801, 6.196, 22.784], [4.971, 6.264, 20.246], [8.578, 10.11, 14.528], [8.844, 7.855, 18.757], [6.603, 4.873, 15.145], [3.391, 8.242, 16.988], [1.053, 10.156, 14.62], [8.491, 8.002, 20.833], [9.486, 0.948, 22.561], [2.967, 6.03, 17.258], [3.672, 1.384, 18.752], [6.074, 0.95, 21.814], [8.272, 2.698, 22.908], [3.131, 7.948, 22.745], [6.964, 6.202, 21.188], [9.911, 9.638, 18.323], [4.998, 7.478, 13.286], [1.802, 9.694, 22.787], [4.018, 7.986, 20.866], [6.965, 2.699, 21.189], [5.336, 2.596, 18.33], [8.27, 6.192, 22.904], [9.535, 6.004, 17.934], [2.704, 0.902, 12.894], [2.14, 9.803, 17.458], [7.272, 2.209, 19.076], [9.488, 4.448, 22.548], [3.584, 4.324, 18.93], [9.188, 1.19, 18.679], [3.127, 0.946, 22.734], [0.05, 2.69, 21.845], [5.229, 8.062, 17.888], [6.965, 9.7, 21.192], [8.471, 4.447, 20.68], [2.555, 6.082, 20.932], [8.27, 9.694, 22.914], [0.049, 6.196, 21.848], [0.048, 9.694, 21.857], [6.074, 7.95, 21.815], [0.762, 4.443, 23.621], [4.058, 4.431, 20.981], [3.99, 0.976, 20.921], [6.657, 9.672, 17.287], [1.942, 1.433, 17.627], [9.793, 9.77, 16.039], [0.265, 7.643, 19.526], [9.487, 7.948, 22.557], [9.803, 2.954, 15.764], [3.129, 4.45, 22.733], [2.854, 7.988, 19.054], [4.667, 3.879, 16.737], [7.885, 6.129, 14.499], [8.11, 8.409, 16.836], [7.279, 6.55, 19.22], [8.146, 4.484, 18.261], [4.946, 9.724, 20.413], [0.761, 0.948, 23.63], [5.483, 6.078, 18.06], [4.751, 9.552, 16.024], [7.289, 9.51, 19.154], [2.672, 2.749, 20.992], [1.8, 2.695, 22.782], [0.76, 7.942, 23.629], [7.043, 5.784, 16.98], [1.262, 9.36, 19.285], [6.195, 4.354, 18.926], [0.866, 0.965, 19.225], [5.061, 2.656, 20.406], [0.961, 4.393, 12.956], [5.568, 1.153, 16.906], [9.428, 6.408, 15.659], [6.88, 6.563, 12.822], [4.305, 4.588, 12.241], [10.419, 7.536, 10.273], [1.664, 8.697, 10.465], [9.403, 3.732, 10.061], [1.101, 5.626, 19.106], [7.331, 0.916, 12.526], [0.058, 7.985, 15.724], [5.469, 1.012, 14.361], [8.862, 2.224, 14.198], [0.13, 1.173, 16.666], [7.885, 3.615, 16.346], [1.218, 8.218, 14.068], [2.493, 9.778, 20.896]]}, "structure_after_r2SCAN": {"cell_angstrom": [10.5, 10.5, 29.0], "elements": "O O Si O Si Si Si O O O O Si O O O O O O O Si O Si O Si O Si Si O O Si O Si O O O O O Si O O Si O Si Si O O Si O O O O Si Si O O O Si O Si O O O O O O O O Si O Si Si O O O O O Hf O O Hf Hf Hf O O Hf O O O O O Hf O O Hf Hf Hf Hf O O O O O Hf O Hf O O O Hf O O O O O O O Hf Hf Hf Hf Hf O Hf Hf O O O O O O Hf O O Hf O O O Hf O O Hf O O O Pr O Mg Mg Mg O Mg Mg Pr O O O O O O Mg O", "tags": "10101110010010010110101010010010010000111011101000000100111001110110001011212111111121122221121212111121122121122222111111212111111121111221111111111111111111111", "positions_angstrom": [[3.456, 1.22, 10.167], [4.858, 1.587, 7.838], [4.851, 6.631, 9.733], [4.294, 5.002, 6.916], [1.923, 0.845, 14.193], [3.433, 1.745, 11.69], [5.825, 0.651, 12.716], [9.667, 4.363, 6.321], [8.791, 8.791, 8.464], [8.305, 7.125, 11.682], [9.619, 6.216, 7.984], [8.195, 3.984, 6.942], [4.118, 5.583, 10.632], [8.882, 0.385, 5.37], [7.023, 5.058, 6.586], [1.104, 10.337, 10.401], [2.601, 3.229, 6.105], [2.938, 8.295, 11.826], [0.132, 2.395, 11.026], [2.325, 1.642, 6.206], [3.139, 0.954, 15.5], [7.65, 1.052, 6.215], [5.074, 6.05, 15.488], [9.894, 7.629, 8.721], [5.049, 1.865, 11.996], [5.708, 5.776, 7.173], [1.197, 8.036, 6.445], [0.337, 6.778, 12.811], [0.794, 8.129, 8.042], [0.125, 5.529, 6.89], [5.447, 7.795, 10.735], [8.999, 10.402, 8.47], [2.305, 1.253, 7.809], [10.427, 4.518, 15.04], [0.942, 1.291, 5.463], [7.701, 0.554, 7.767], [5.988, 5.991, 8.761], [3.509, 1.893, 8.716], [9.975, 0.259, 12.377], [5.15, 9.748, 12.37], [4.035, 6.456, 14.28], [0.524, 9.231, 5.592], [4.522, 8.315, 11.976], [4.713, 0.454, 15.543], [1.117, 2.216, 14.347], [8.339, 3.732, 8.538], [3.307, 4.182, 17.133], [3.242, 3.494, 8.725], [4.696, 9.592, 7.282], [5.389, 7.23, 6.512], [7.774, 2.646, 6.163], [4.857, 0.524, 6.58], [4.173, 8.086, 7.189], [5.982, 4.656, 13.158], [3.883, 7.493, 8.683], [3.593, 0.827, 5.597], [10.446, 0.784, 10.894], [2.996, 7.567, 14.93], [9.784, 6.611, 11.572], [1.544, 5.079, 7.55], [6.196, 0.616, 5.682], [8.216, 0.314, 16.928], [3.172, 5.305, 13.598], [9.923, 5.025, 11.212], [0.556, 6.672, 5.824], [9.128, 0.57, 9.918], [2.87, 3.208, 11.892], [10.387, 0.167, 5.95], [2.803, 8.039, 6.329], [2.924, 4.26, 7.32], [8.735, 0.572, 13.337], [10.269, 0.291, 7.56], [1.993, 3.267, 17.016], [8.666, 0.647, 20.59], [6.125, 4.212, 21.647], [9.738, 2.893, 17.981], [1.85, 5.959, 22.624], [5.022, 6.027, 20.085], [8.655, 9.853, 14.409], [8.902, 7.646, 18.612], [6.7, 4.69, 14.991], [3.451, 8.079, 16.83], [1.133, 9.98, 14.527], [8.523, 7.777, 20.692], [9.535, 0.71, 22.402], [3.047, 5.799, 17.073], [3.718, 1.166, 18.63], [6.123, 0.712, 21.654], [8.321, 2.46, 22.748], [3.18, 7.71, 22.585], [7.013, 5.964, 21.029], [9.961, 9.439, 18.18], [5.007, 7.288, 13.208], [1.85, 9.456, 22.627], [4.072, 7.744, 20.709], [7.014, 2.461, 21.029], [5.395, 2.389, 18.189], [8.319, 5.954, 22.744], [9.628, 5.81, 17.826], [2.778, 0.752, 12.823], [2.214, 9.62, 17.352], [7.303, 1.942, 18.958], [9.537, 4.21, 22.389], [3.677, 4.101, 18.75], [9.223, 0.976, 18.518], [3.176, 0.708, 22.575], [0.099, 2.452, 21.685], [5.267, 7.866, 17.755], [7.014, 9.462, 21.032], [8.503, 4.206, 20.537], [2.618, 5.842, 20.786], [8.319, 9.456, 22.755], [0.098, 5.958, 21.688], [0.097, 9.456, 21.697], [6.123, 7.712, 21.656], [0.81, 4.205, 23.462], [4.108, 4.197, 20.824], [4.056, 0.741, 20.77], [6.731, 9.438, 17.118], [1.987, 1.247, 17.525], [9.893, 9.572, 15.912], [0.289, 7.494, 19.458], [9.535, 7.71, 22.397], [9.884, 2.756, 15.639], [3.178, 4.212, 22.574], [2.839, 7.695, 18.883], [4.722, 3.618, 16.555], [7.942, 5.964, 14.345], [8.188, 8.183, 16.691], [7.337, 6.335, 19.078], [8.239, 4.309, 18.101], [4.994, 9.481, 20.257], [0.81, 0.71, 23.471], [5.556, 5.878, 17.885], [4.819, 9.359, 15.844], [7.335, 9.272, 18.996], [2.726, 2.514, 20.845], [1.849, 2.457, 22.622], [0.809, 7.704, 23.469], [7.127, 5.606, 16.831], [1.298, 9.177, 19.153], [6.283, 4.137, 18.74], [0.911, 0.761, 19.117], [5.111, 2.434, 20.26], [0.983, 4.222, 12.829], [5.623, 0.914, 16.824], [9.544, 6.251, 15.409], [6.902, 6.427, 12.683], [4.332, 4.472, 12.138], [10.463, 7.468, 10.256], [1.757, 8.598, 10.3], [9.44, 3.569, 10.022], [1.307, 5.599, 18.835], [7.387, 0.673, 12.437], [0.206, 7.795, 15.656], [5.569, 0.934, 14.304], [8.905, 1.981, 14.121], [0.184, 0.963, 16.564], [7.964, 3.436, 16.201], [1.325, 8.061, 13.898], [2.56, 9.524, 20.748]]}, "notes_on_the_results": {"known_limit": "Where our DFT code holds a lanthanide's 4f shell in the core, it uses pslibrary's PAW files with an added f projector. That projector was set by agreement with VASP, so a repeat in VASP isn't wholly independent. "}, "run_times": ["melt and quench of 2 cells with the learned potential PET-MAD, 64 runs (161 atoms): 2,188 to 4,863 s each on 4 vCPUs (AMD EPYC, Intel Xeon).", "r²SCAN relaxation in our DFT code, 128 runs (161 atoms): 121 to 919 s each on 16 vCPUs (AMD EPYC, Intel Xeon).", "HSE06 single point in our DFT code, 4 runs (161 atoms): 596 to 662 s each on 16 vCPUs (AMD EPYC)."]}